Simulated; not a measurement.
{"formula": "Sr3Al2Si4", "space_group": "C2/m", "property": "optical response and colour of a metal", "method": {"name": "r²SCAN", "program": "dft", "known_error": "In our tests on 21 metals, its reflectance near 633 nm missed the measured one by 4 percentage points in the median, but by 19 to 28 in copper, TiN and AuAl₂, and in an earlier test by 38 in VN."}, "notes": ["The spectrum is that of independent particles, without local fields or spin–orbit coupling. The free electrons' damping isn't calculated, but taken as 0.1 eV. The transitions between bands are smeared by 0.1 eV, and their lifetimes, which would smooth peaks and dips, are left out.", "A reflectance is a flat surface's at normal incidence, and the colour is that of its mirror reflection in daylight. They and ε are means over polarisations. The film is free-standing and has that mean ε, and the sunlight is AM1.5G. The sphere is far smaller than the wavelength, and a value for a range is a mean over photon energy."], "structure": {"cell": {"a": 12.592, "b": 4.119, "c": 8.744, "beta": 109.75}, "sites": [["Sr", "2a", 0, 0, 0], ["Sr", "4i", 0.3973, 0, 0.3158], ["Al", "4i", 0.2953, 0, 0.6541], ["Si", "4i", 0.1115, 0, 0.3935], ["Si", "4i", 0.281, 0, 0.9449]], "relaxed_in": "r²SCAN", "starting_structure": "a calculated one from the Alexandria database"}, "values": {"unscreened_plasma_energy_of_free_electrons_eV": null, "polarisation_of_plasmon_and_onset": "none, as they are those of the mean ε", "lowest_plasmon_eV": null, "interband_onset_eV": null, "reflectance_percent": {"450 nm": 48, "550 nm": 47, "633 nm": 47, "650 nm": 47}, "permittivity_at_633_nm": {"ε1": 15, "ε2": 17}, "interband_ε2": {"0.5 eV": 10, "0.75 eV": 7.7, "1 eV": 6.5, "1.25 eV": 10, "1.5 eV": 15, "2 eV": 17, "3 eV": 21, "5 eV": 7.0}, "colour_CIELAB": {"L*": 74, "a*": 0, "b*": -1, "C*": 1}, "sunlight_absorbed_by_an_opaque_piece_percent": 54, "daylight_through_a_10_nm_film_percent": 23, "width_of_hyperbolic_range_eV": 0.0, "absorption_of_a_small_sphere_in_water_um2_per_um3": {"400 to 700 nm": 9.0, "700 to 1350 nm": 2.5}, "mean_interband_ε2_from_800_to_2500_nm": 9.5}, "ground_state": {"method": "r²SCAN", "program": "dft", "energy_above_hull_meV_per_atom": 11, "magnetic_order": "none"}, "notes_on_the_results": {"notes": ["In this method it is a semimetal, whose few free carriers depend on how the Fermi level is smeared. Their plasma energy comes out about 1.0 eV (1.3 along b, 0.9 at 15° from a and 0.6 at 35° from c), which is too rough to count as a value, and the plasmon gets none either.", "Up to 8 eV, the mean ε₂ of the transitions between bands has a local peak of 21 at 3.0 eV. It is already over 1 at 0.3 eV, the lowest energy that is looked at, so no onset is given.", "At 633 nm, depending on the polarisation, the reflectance runs from 43 to 51%, a contrast of 8 points.", "The absorption of a small sphere of it in water has no strong, clear peak between 0.5 and 5 eV, but rises to 72 μm² per μm³ by 5 eV. The sphere's plasmon needs ε₁ near −3.5 and a small ε₂.", "From 3.12 eV to 3.88 eV, ε₁ is negative for one polarisation and positive for another. But to count as hyperbolic it has to be larger in size than ε₂ in both, and no such range is 0.05 eV wide. Within that stretch it comes nearest at 3.43 eV, where ε is −5.4 + 22i along b and 4.1 + 17i at 31° from a."]}, "run_times": {"this_property": ["r²SCAN single point with independent-particle optics (9 atoms, 288 k-points, 102 bands, k·p interpolation between the k-points): 68 s on 4 vCPUs (AMD EPYC)."]}}